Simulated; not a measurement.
{"formula": "PtSeS", "space_group": "P2_1/m", "property": "phonon spectrum", "method": {"name": "harmonic phonons by finite displacements in r²SCAN+rVV10", "program": "The DFT code for the forces and phonopy 4.13 for the interpolation, with our own scripts for the force constants and sums", "known_error": "In our tests of r²SCAN on insulators without moments, the highest optical frequency at Γ, without any longitudinal shift, was typically 1.3% from the measured one (91 crystals) and the entropy at 298 K 1.2% (62), with nine in ten within about 6 and 4%, but one soft polar mode was 30% too low."}, "notes": ["The force constants are from frozen waves at 8 distinct wavevectors, on a superlattice that is at least 7 Å across.", "The LO–TO splitting is from Born charges and ε∞ found by perturbation theory with r²SCAN.", "The optical frequencies at Γ are without the shift of the longitudinal modes.", "The sums over the modes are given whether or not the crystal survives to each temperature, and leave out anharmonicity and thermal expansion.", "An instability between the calculated wavevectors could be missed, as could a weak one to a uniform strain.", "The Debye temperature is that of a Debye spectrum with the same mean frequency, and can lie far from the usual one, which rests on the sound waves.", "The dispersion's lines are in the reciprocal axes of the conventional cell, and run from Γ up to the wave that doubles the primitive cell. A point with * is interpolated, which is least sure for the lowest branches, and can make a real mode imaginary. At ζ = 0 the longitudinal modes have their shift for that direction. On a superlattice under 10 Å across, a low mode with * can be off by half or more, as one was in our test of HfVGe.", "Wavevectors q are in the reciprocal axes of the conventional cell.", "The values leave out spin–orbit coupling."], "caution": "Some of these results are doubtful; see the notes after them.", "structure": {"cell": {"a": 5.269, "b": 3.635, "c": 6.298, "beta": 90.3}, "sites": [["Pt", "2e", 0.0029, 0.25, 0.243], ["Se", "2e", 0.2472, 0.25, 0.5858], ["S", "2e", 0.7664, 0.25, 0.9174]], "relaxed_in": "r²SCAN+rVV10", "starting_structure": "a calculated one from the Alexandria database"}, "values": {"has_imaginary_modes": false, "highest_frequency_cm-1": 336, "optical_frequencies_at_gamma_cm-1": [102, 121, 180, 195, 200, 202, 209, 217, 222, 281, 299, 305, 311, 322, 323], "highest_longitudinal_frequency_at_gamma_cm-1": 330, "frequencies_at_zone_boundary_cm-1": {"q = (1/2, 0, 0)": [30, 30, 33, 96, 115, 181, 196, 202, 204, 204, 215, 230, 288, 298, 309, 310, 328, 334], "q = (1/2, 0, 1/2)": [38, 45, 74, 77, 110, 113, 201, 206, 215, 217, 218, 229, 289, 293, 298, 310, 328, 329], "q = (0, 0, 1/2)": [52, 57, 73, 76, 115, 120, 207, 208, 213, 215, 220, 231, 289, 295, 299, 315, 331, 334], "q = (0, 1/2, 0)": [84, 84, 134, 134, 157, 157, 199, 199, 207, 207, 226, 226, 284, 284, 301, 301, 327, 327], "q = (1/2, 1/2, 0)": [91, 91, 134, 134, 157, 157, 203, 203, 209, 209, 227, 227, 283, 283, 309, 309, 333, 333], "q = (1/2, 1/2, 1/2)": [96, 96, 114, 114, 175, 175, 198, 198, 200, 200, 222, 222, 287, 287, 305, 305, 327, 327], "q = (0, 1/2, 1/2)": [101, 101, 120, 120, 172, 172, 196, 196, 200, 200, 226, 226, 290, 290, 305, 305, 331, 331]}, "dispersion_cm-1": {"(ζ, 0, 0)": {"ζ = 0": [0, 0, 0, 102, 121, 180, 196, 200, 202, 209, 217, 222, 281, 299, 305, 311, 322, 323], "ζ = 1/8*": [11, 11, 13, 101, 120, 180, 196, 200, 202, 208, 216, 224, 283, 300, 304, 312, 321, 326], "ζ = 1/4*": [21, 21, 23, 99, 118, 180, 196, 201, 201, 207, 216, 227, 286, 301, 303, 312, 323, 330], "ζ = 3/8*": [28, 28, 30, 97, 116, 181, 196, 201, 202, 205, 215, 229, 288, 298, 307, 311, 326, 333], "ζ = 1/2": [30, 30, 33, 96, 115, 181, 196, 202, 204, 204, 215, 230, 288, 298, 309, 310, 328, 334]}, "(0, ζ, 0)": {"ζ = 0": [0, 0, 0, 102, 121, 180, 195, 201, 202, 209, 217, 222, 294, 299, 305, 311, 322, 323], "ζ = 1/8*": [17, 39, 58, 102, 130, 176, 196, 202, 204, 209, 215, 222, 296, 296, 307, 311, 321, 321], "ζ = 1/4*": [37, 76, 101, 109, 149, 167, 198, 203, 204, 209, 217, 221, 290, 297, 306, 308, 319, 322], "ζ = 3/8*": [61, 98, 108, 142, 153, 160, 198, 200, 205, 208, 223, 224, 285, 291, 300, 304, 324, 326], "ζ = 1/2": [84, 84, 134, 134, 157, 157, 199, 199, 207, 207, 226, 226, 284, 284, 301, 301, 327, 327]}, "(0, 0, ζ)": {"ζ = 0": [0, 0, 0, 102, 121, 180, 196, 200, 202, 209, 217, 226, 281, 299, 305, 311, 323, 330], "ζ = 1/8*": [10, 19, 31, 98, 117, 174, 197, 201, 204, 210, 217, 227, 282, 298, 305, 312, 324, 331], "ζ = 1/4*": [22, 38, 61, 87, 106, 161, 201, 204, 209, 211, 219, 229, 284, 296, 303, 314, 327, 333], "ζ = 3/8*": [37, 57, 72, 90, 92, 142, 205, 207, 213, 213, 220, 230, 287, 295, 300, 315, 330, 334], "ζ = 1/2": [52, 57, 73, 76, 115, 120, 207, 208, 213, 215, 220, 231, 289, 295, 299, 315, 331, 334]}}, "density_of_states": {"bin_width_cm-1": 20, "percent_of_modes": [0, 2, 3, 4, 7, 5, 4, 4, 5, 6, 20, 8, 0, 0, 11, 11, 11]}, "mean_frequency_cm-1": 208, "mean_frequency_by_element_cm-1": {"Pt": 149, "Se": 185, "S": 291}, "debye_temperature_of_the_mean_frequency_K": 399, "widest_gap_cm-1": 50, "branch_groups": [{"branches": 6, "range_cm-1": [0, 181], "kinetic_energy_percent": {"Pt": 67, "Se": 26}}, {"branches": 6, "range_cm-1": [192, 231], "kinetic_energy_percent": {"Se": 72, "Pt": 24}}, {"branches": 6, "range_cm-1": [281, 336], "kinetic_energy_percent": {"S": 90}}], "zero_point_energy_meV_per_atom": 38.7, "vibrational_free_energy_meV_per_atom": {"50 K": 38, "100 K": 35, "200 K": 20, "298 K": -6, "600 K": -125, "1000 K": -343}, "vibrational_entropy_J_per_K_mol_atoms": {"50 K": 2.8, "100 K": 8.8, "200 K": 20.5, "298 K": 29.2, "600 K": 45.7, "1000 K": 58.3}, "isochoric_heat_capacity_J_per_K_mol_atoms": {"50 K": 5.1, "100 K": 12.9, "200 K": 20.4, "298 K": 22.7, "600 K": 24.3, "1000 K": 24.7}, "isochoric_specific_heat_at_298_K_J_per_g_K": 0.222, "mean_on_site_force_constant_N_per_m": {"Pt": 317, "Se": 172, "S": 166}, "rms_displacement_along_one_axis_at_298_K_Å": {"Pt": 0.078, "Se": 0.085, "S": 0.087}, "rms_displacement_along_one_axis_at_0_K_Å": {"Pt": 0.029, "Se": 0.038, "S": 0.046}, "rms_displacement_by_axis_at_298_K_Å": {"Pt": {"a": 0.104, "b": 0.059, "c": 0.062}, "Se": {"a": 0.103, "b": 0.072, "c": 0.077}, "S": {"a": 0.105, "b": 0.075, "c": 0.078}}}, "ground_state": {"method": "r²SCAN+rVV10", "program": "dft", "energy_above_hull_meV_per_atom": 8, "magnetic_order": "none"}, "notes_on_the_results": {"notes": ["The zone's boundary is listed only where a wave doubles the cell. The softest mode there has 67% of its kinetic energy on Pt and 23% on Se.", "The displacements are rough, since they rest on long waves that slide layers, chains or molecules past one another.", "The remaining notes are on the crystal's structure and ground state.", "In r²SCAN+rVV10, a gap as narrow as this crystal's is often half the real one, or less."]}, "run_times": {"this_property": ["r²SCAN+rVV10 single point (6 atoms, 480 k-points): 26 s on 4 vCPUs (Intel Xeon).", "r²SCAN+rVV10 single point, 50 runs: from 11 s (6 atoms, 480 k-points) to 54 s (12 atoms, 240 k-points) on 16 vCPUs (Intel Xeon), summing to 23 min.", "r²SCAN DFPT permittivity and Born charges with their ground state (6 atoms, 300 k-points, 2,160-point k-mesh for the density and further k-points of its own for the field's response): 4.7 min on 16 vCPUs (Intel Xeon).", "phonopy, phonon spectrum and thermal properties from given force constants (6 atoms): 2 s on 4 vCPUs (Intel Xeon).", "phonopy, phonon density of states from given force constants (6 atoms): 1 s on 4 vCPUs (Intel Xeon).", "phonopy, phonon dispersion from given force constants (6 atoms): 1 s on 4 vCPUs (Intel Xeon).", "Together these used 7.4 vCPU-hours."]}}